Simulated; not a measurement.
{"formula": "Sr5V3O12F", "space_group": "P6_3/m", "property": "pair of antisites", "of": {"defect": "Sr and V on each other's sites", "charge": 0}, "method": {"name": "r²SCAN supercell, relaxed in a fixed cell", "program": "dft", "known_error": "It wasn't checked against measurement; in our tests larger cells changed it by up to 0.52 eV, and may change it by more where the two atoms aren't neighbours or leave their sites."}, "notes": ["Only the neutral defect was calculated, though in a crystal with a gap a charged one may cost less.", "An element's sites are numbered in the order in which the structure lists them.", "The remaining notes are on the crystal's structure and ground state.", "In our tests on thirteen oxides of pentavalent V, the gap in r²SCAN was from 13% narrower than the measured one to 30% wider, and more often wider."], "structure": {"cell": {"a": 10.008, "c": 7.43}, "sites": [["Sr", "4f", "1/3", "2/3", 0.0011], ["Sr", "6h", 0.0097, 0.2494, 0.25], ["V", "6h", 0.3991, 0.3678, 0.25], ["O", "6h", 0.1656, 0.6825, 0.25], ["O", "6h", 0.5297, 0.1268, 0.25], ["O", "12i", 0.0918, 0.3411, 0.5675], ["F", "2a", 0, 0, 0.25]], "relaxed_in": "r²SCAN", "starting_structure": "a calculated one from the Materials Project"}, "values": {"energy_to_exchange_two_nearby_atoms_eV": null}, "ground_state": {"method": "r²SCAN", "program": "dft", "energy_above_hull_meV_per_atom": 0, "magnetic_order": "none"}, "notes_on_the_results": {"notes": ["Its energy isn't settled. Of the 37 atoms over 5.1 Å away, it moves 1 by more than the 0.5 Å that is allowed. The largest such move is O's 0.77 Å, so the supercell may be too small for it, or the crystal unstable. In a supercell of 84 atoms that repeats every 10.0 Å, the calculation gave 6.90 eV for the exchange of Sr1–V (3.42 Å). A lone swap's energy in this crystal may be very different, so nothing here counts as a value. A learned potential (PET-OMat) finds the crystal itself ready to distort, which may be its own error, so DFT started from the undistorted crystal. Other minima weren't looked for, and one may be lower."]}, "run_times": {"this_property": ["The learned potential PET-OMat, relaxations of a supercell with an antisite pair (84 atoms, 5 defect positions): 94 s on 16 vCPUs (AMD EPYC).", "r²SCAN relaxation in a fixed cell, 6 runs (84 atoms, 2×2×2 k-mesh): from 62 s (16 steps) to 3.0 min (15 steps) on 16 vCPUs, summing to 12 min.", "r²SCAN single point, 11 runs (84 atoms): from 28 s to 1.8 min (both of those: 2×2×2 k-mesh, spin-polarised) on 16 vCPUs, summing to 13 min.", "r²SCAN single point, 2 runs (42 atoms): 28 s (16 k-points) and 45 s (36 k-points) on 4 vCPUs (Intel Xeon).", "Together these used 7.1 vCPU-hours.", "Its runs, timed or not, include those on the perfect crystal."]}}